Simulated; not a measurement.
{"formula": "TlInO2", "space_group": "R-3m", "property": "effective masses", "method": {"name": "r²SCAN without spin–orbit coupling or phonons, as the bare bands' conductivity masses, averaged over each edge's carriers at 300 K", "program": "The DFT code and BoltzTraP2 26.3.1", "known_error": "In our tests against HSE06 with spin–orbit coupling, r²SCAN's mean masses were 8% off for the electrons of 12 semiconductors and 13% off for the holes of nine, which were mostly too light."}, "notes": ["A carrier's mass is the harmonic mean over directions.", "The distance to the next band is the least at one k-point, among the states within 0.1 eV of the edge.", "Spin–orbit coupling on its heavy atoms can change the masses markedly.", "Coordinates of k are in the reciprocal axes of the conventional cell.", "The remaining notes are on the crystal's structure and ground state.", "The gap of an oxide of Zn, Cd, In or tetravalent Sn in r²SCAN is often half the real one.", "With spin–orbit coupling a gap in r²SCAN is usually too narrow, so it needn't be nearer the real one than the gap without."], "values": {"electron_mass_mₑ": 0.27, "electron_masses_by_direction_mₑ": {"in the ab plane": 0.25, "along c": 0.33}, "electron_density_of_states_mass_mₑ": 0.6, "effective_density_of_conduction_states_at_300_K_per_cm3": 1.2e+19, "conduction_bottom_at": "zone-boundary point k = (0, 0.5, 1)", "distance_to_the_next_conduction_band_eV": 4.91, "hole_mass_mₑ": 0.69, "hole_masses_by_direction_mₑ": {"in the ab plane": 0.88, "along c": 0.49}, "hole_density_of_states_mass_mₑ": 3.0, "effective_density_of_valence_states_at_300_K_per_cm3": 1.3e+20, "valence_top_at": "near k = (0.26, 0.26, 0)", "distance_to_the_next_valence_band_eV": 0.89}, "structure": {"cell": {"a": 3.328, "c": 19.339}, "sites": [["Tl", "3a", 0, 0, 0], ["In", "3b", 0, 0, 0.5], ["O", "6c", 0, 0, 0.2238]], "relaxed_in": "r²SCAN", "starting_structure": "a calculated one from the Materials Project"}, "ground_state": {"method": "r²SCAN", "program": "dft", "energy_above_hull_meV_per_atom": 70, "magnetic_order": "none"}, "run_times": {"this_property": ["r²SCAN single point with band energies, 6 runs (4 atoms, 196 k-points): from 4 s (bands at 1 k-point) to 13 s (bands at 320 k-points) on 4 vCPUs (Intel Xeon), summing to 48 s.", "BoltzTraP2, band interpolation and Boltzmann transport (4 atoms, 2 bands, 616 irreducible k-points): 16 s on 4 vCPUs (Intel Xeon).", "Together these used 4.3 vCPU-minutes."]}}